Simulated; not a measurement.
{"formula": "InTiSbO6", "space_group": "P-31c", "property": "band gap under pressure", "method": {"name": "r²SCAN, from cells of slightly less and more volume with the shape and atoms relaxed, at 0 K", "program": "dft", "known_error": "In our tests of r²SCAN on nine mostly stiff crystals without moments, the gap's dE/d ln V was on average 1.0 eV from the measured one and its dE/dP 7 meV per GPa, though a soft crystal's error per GPa can be many times that."}, "notes": ["The slopes leave out spin–orbit coupling, which can change them.", "The remaining notes are on the crystal's structure and ground state.", "In a wide-gap oxide of Ti, V, Nb, Ta, Mo or W, the gap in r²SCAN is typically 0 to 15% below the measured edge of absorption, by our tests."], "caution": "Some of these results are doubtful; see the notes after them.", "values": {"gap_slope_with_pressure_meV_per_GPa": null, "gap_slope_with_log_volume_eV": null, "least_direct_gap_slope_with_log_volume_eV": null, "hydrostatic_bulk_modulus_GPa": 170}, "structure": {"cell": {"a": 5.147, "c": 9.165}, "sites": [["In", "2b", 0, 0, 0], ["Ti", "2c", "1/3", "2/3", 0.25], ["Sb", "2d", "2/3", "1/3", 0.25], ["O", "12i", 0.0027, 0.3555, 0.1345]], "relaxed_in": "r²SCAN", "starting_structure": "a calculated one from the Alexandria database"}, "ground_state": {"method": "r²SCAN", "program": "dft", "energy_above_hull_meV_per_atom": 48, "band_gap_eV": 3.19, "band_gap_with_spin_orbit_eV": 3.2, "magnetic_order": "none"}, "notes_on_the_results": {"notes": ["With 2% less and more volume (steps of 0.02 in ln V), and the shape and atoms relaxed, the pressure changes by +3.57 and −3.24 GPa, which is a bulk modulus of 170 GPa. Each 1% of volume changes a by 0.22% and c by 0.56%.", "The r²SCAN gap changes by +101 meV when squeezed and by −117 meV when stretched. Those make no single slope. The squeezed side alone gives a dE/d ln V of −5.05 eV and the stretched side −5.83, and neither counts as a result.", "The least direct gap changes by +91 meV when squeezed and by −107 meV when stretched. Those make no single slope. The squeezed side alone gives a dE/d ln V of −4.56 eV and the stretched side −5.33, and neither counts as a result."]}, "run_times": {"this_property": ["r²SCAN relaxation in a fixed cell, 5 runs (18 atoms, 196 k-points): from 9 s (2 steps) to 11 s (4 steps) on 16 vCPUs (AMD EPYC), summing to 50 s.", "r²SCAN single point with band energies, 3 runs (18 atoms, 48 k-points, bands at 26 k-points): 9 to 11 s each on 4 vCPUs (AMD EPYC), summing to 31 s.", "Together these used 15 vCPU-minutes."]}}